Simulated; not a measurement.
{"formula": "Cd3BeTe4", "space_group": "P-43m", "property": "point defect", "of": {"defect": "Be vacancy"}, "method": {"name": "HSE06 supercell at one k-point, with the atoms held where r²SCAN+rVV10 left them after a search in PBEsol, and corrected for its size", "program": "VASP 6.6.1, with our DFT code for the band gap and the permittivities, and pydefect 0.10.1 for the correction", "known_error": "This sort of defect wasn't checked systematically, but donors' levels deeper than 0.1 eV were 0.3 eV from measured ones on average, and anion vacancies' 0.5 eV; it binds localised holes less deeply than our study in r²SCAN, by up to 2 eV in the widest gaps."}, "notes": ["Charges from +4 to −2 were calculated, in a supercell of 48 atoms whose images lie 10.9 Å apart. There, at one mean-value k-point, away from Γ, VASP relaxed 28 defect structures with PBEsol, and then, with r²SCAN+rVV10, the best at each charge that the defect held. A relaxation stops, often at its first step in the second functional, once it is predicted to gain under 4 meV more in the first or 8 meV in the second, and that gain is counted. One that runs out of steps may have up to 50 meV left. The size correction (after Kumagai and Oba) uses a static permittivity of 10.2.", "The remaining notes are on the crystal's structure and ground state.", "The gap in r²SCAN+rVV10 is typically 20 to 30% too narrow, by our tests.", "With spin–orbit coupling a gap in r²SCAN+rVV10 is usually too narrow, so it needn't be nearer the real one than the gap without."], "caution": "Some of these results are doubtful; see the notes after them.", "values": {"host_band_gap_eV": 2.1, "stable_charges": [2, 0, -1, -2], "transition_levels": [{"charges": "+2/0", "above_valence_band_eV": 0.27, "below_conduction_band_eV": 1.83}, {"charges": "0/-1", "above_valence_band_eV": 0.43, "below_conduction_band_eV": 1.67}, {"charges": "-1/-2", "above_valence_band_eV": 0.48, "below_conduction_band_eV": 1.62}]}, "structure": {"cell": {"a": 6.294}, "sites": [["Cd", "3c", 0, 0.5, 0.5], ["Be", "1a", 0, 0, 0], ["Te", "4e", 0.2278, 0.2278, 0.2278]], "relaxed_in": "r²SCAN+rVV10", "starting_structure": "a calculated one, made by putting other elements into a structure from the Materials Project or the Crystallography Open Database and relaxing it with the learned potential PET-OMat"}, "ground_state": {"method": "r²SCAN+rVV10", "program": "our DFT code", "energy_above_hull_meV_per_atom": 30, "magnetic_order": "none"}, "notes_on_the_results": {"notes": ["VASP then ran HSE06 on seven of the defect's structures and on the perfect cell, with the atoms held. Those are the states that were stable in r²SCAN or might become so, and the hybrid hasn't tested any other charge. The valence-band top is the perfect cell's highest level, moved by r²SCAN's step from its k-point to the true top, and the gap of 2.1 eV is HSE06's by our DFT code. These values leave out spin–orbit coupling, which narrows the ground state's gap by 0.26 eV.", "As the Fermi level rises through the gap, the defect's charge goes from +2 to 0, then −1, then −2. (+2/0) lies 0.27 eV above the valence-band top and 1.83 eV below the conduction-band bottom. It takes more than one electron at once (negative U), and there the charge +1 lies 0.36 eV higher. (0/−1) lies 0.43 eV above the valence-band top and 1.67 eV below the conduction-band bottom. (−1/−2) lies 0.48 eV above the valence-band top and 1.62 eV below the conduction-band bottom.", "Counting from the valence-band top, the study from r²SCAN+rVV10's energies, in the same gap, has (+2/−1) unsettled at 0.09 eV; (−1/−2) at 0.60 eV. That study's energy at a charge of −1 isn't plain r²SCAN's, whose self-interaction tends to spread a carrier. The trapped hole's energy is taken from its orbital, as calculated in the same structure without that carrier.", "At a charge of −2, its 4 nearest Te (at first 2.48 Å away) move by under 0.05 Å on average. At a charge of −1, with one unpaired electron and 56% of the atoms' spin on four Te, its 4 nearest Te (at first 2.48 Å away) move about 0.05 Å inwards. At a charge of 0, its 4 nearest Te (at first 2.48 Å away) move by up to 0.5 Å inwards, and two Te have formed a bond of 2.83 Å. At a charge of +2, one Te atom nearby moves 3.1 Å, into the empty site, and then has 3 Te at 2.93 to 2.97 Å.", "With self-interaction taken out, the study in r²SCAN traps a hole 0.60 eV from the valence-band top, at a charge of −1. Methods can differ by half an eV or more on such a carrier, even on one structure.", "At a charge of 0 or above, the vacancy's holes can bond the anions around it in many ways. So further starting structures brought those anions together, or moved one towards the empty site. The most promising new structures, if any, were also relaxed in r²SCAN+rVV10, and count where it finds them clearly lower. A still lower one isn't ruled out. That near the valence-band top, and at so high a charge, (+2/0) may not lie in the gap at all, given the error of the correction for the cell's size.", "At a charge of +2 it has in effect become Te on Be's site beside a vacancy of Te. No barrier to that change was calculated, so a plain vacancy may persist, with other levels. Only the nearest neighbours are listed, so longer bonds may be left out.", "The charge −1 is stable by only 0.02 eV, which is within this method's error, so it may not be stable at all."]}, "run_times": {"this_property": ["Our DFT code, r²SCAN single point, 2 runs (8 atoms): 6 s (54 k-points) and 12 s (256 k-points) on 4 vCPUs (AMD EPYC).", "Our DFT code, r²SCAN single point with band energies, 2 runs (8 atoms, 54 k-points): 6 s (bands at 8 k-points) and 7 s (bands at 19 k-points) on 4 vCPUs (AMD EPYC).", "Our DFT code, HSE06 single point with band energies (8 atoms, 54 k-points, bands at 2 k-points): 37 s on 16 vCPUs (AMD EPYC).", "Our DFT code, r²SCAN single point with band energies (8 atoms, 5×5×5 k-mesh, bands at 4 k-points): 9 s on 4 vCPUs (AMD EPYC).", "Our DFT code, r²SCAN DFPT Γ-point phonons, permittivity and Born charges with their ground state (8 atoms, 54 k-points, 6×6×6 k-mesh for the density and further k-points of its own for the field's response): 1.8 min on 4 vCPUs (AMD EPYC).", "pydefect, finite-size charge corrections, 41 runs: 2 to 3 s each on 4 vCPUs, summing to 96 s.", "Its runs, timed or not, include those on the perfect crystal, and the semilocal search for the defect's structures."]}}